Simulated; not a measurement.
{"film": "amorphous Ga₂O₃", "defect": "one or two trapped holes", "series": "Trapped holes in amorphous Ga₂O₃, from site to site", "method": "Plane-wave PAW DFT in our DFT code, at the one k-point (¼, ¼, ¼) and at the film's own fixed lattice. r²SCAN found the structures, with the middle of a smooth cutoff at 330 eV in the searches and then at 540 eV. HSE06, DD-PBE0 and HISS are single points at those structures, at 510 eV. DD-PBE0 has 1/ε∞ = 0.307 of exact exchange, by the film's calculated ε∞, and HISS is a double range-separated hybrid. An even number of electrons was relaxed without spin, and then tested for a lower magnetic state in r²SCAN, but not in the hybrids. \"HSE06, relaxed\" is no single point, but has each structure converged again in HSE06. At each charge DFT relaxed starting structures about the site. Where a first round of those gave a form of the wanted sort, with an even number of electrons, a learned potential proposed more. The lowest form of that sort was taken, which needn't be the lowest in the cell. Where hops were searched, it then settled, step by step, into any lower minimum that it reaches with its charge kept, either over less than 0.2 eV or, if that minimum is no hop away, by a way no higher than its lowest hop. The film wasn't annealed about it. No atom comes or goes, and charge 0 is the perfect film. At +2 two O are bonded, as a peroxide. The first starts lay within about 3.5 Å of the chosen O, and were followed wherever they relaxed to. At +1 one hole is trapped, within 4.2 Å of the chosen O, and may lie on other atoms. A single hole counts as trapped if two atoms have at least 0.45 of its spin in r²SCAN, by Hirshfeld's moments. r²SCAN tends to spread a hole, and to distort the film too little about it. It may find none where a hybrid would, and the hybrids' single points may bind one too weakly. That, or a missed form, would make the correlation energy U too low. So a hole was also relaxed in HSE06 directly, with the metals pushed back from one O near the defect, and the spin set there. It began from r²SCAN's lowest minimum, or from the form with no hole, and r²SCAN's starts may include its result. In \"HSE06, relaxed\", levels and comparisons between sites take the lower of the two forms, unless that hole went over 4.2 Å away. Where it's over 0.1 eV the lower, those comparisons leave out the other methods' values that involve this charge, as a film's means always do. They leave out those values in every method where HSE06's hole didn't stay at the defect, and r²SCAN's lies over 0.2 eV above one that spread or went elsewhere. A formation energy has the Fermi level at the same method's conduction edge and has Kumagai and Oba's correction for a charge's images. A level (q/q′) is the Fermi level at which those charges' lowest forms tie. Unless they say otherwise, levels are counted from the same method's conduction edge in the perfect cell, with its atoms at rest, so a positive one is in the band. The valence edge is that cell's highest filled level, and a level under it means that the holes would rather be in the band. Two charges' forms may lie at different places, and what is calculated from both then includes the energy of that move. The edges are from a 2×2×2 mesh through Γ. Electrons that spread over more than a quarter of the atoms are the band's, and give no value. Atoms' charges and spins, lengths and harmonic wavenumbers are r²SCAN's, the last with all but the defect's own atoms held. A free energy adds the ideal gases, those atoms' modes and an O₂'s spin states, less the chosen O's three modes for each O of the film that those atoms include or replace, and no other change in the film's vibrations or edges. To see whether the glass itself had relaxed, each of r²SCAN's forms was undone and relaxed, which can miss a gain. A form one hop away wasn't, and may include one. It's the end of a hop that was recorded, and others may end lower. In, Ga and Zn count as bonded to O, F or N within 2.65, 2.35 and 2.5 Å, and to Cl within 0.35 more. Two anions are bonded within 2.1 Å, or 2.3 with Cl. A metal's count of O leaves out an added O₂. Its bond to O is broken or made if it passes that length by 0.15 Å on both sides. Coordinates are in Å from the middle of the defect's anions, or from the O that has most of a lone hole, as are a form's distances to the chosen site and to other forms. The film's change leaves out any atom that is added or taken out, with its bonds.", "film's_making": "The film is modelled by 8 cubic, periodic and stoichiometric cells of 180 atoms, with no surface and no hydrogen of their own. A learned potential cooled each from a melt, at 10 K/ps from 1,900 to 700 K, at no pressure. r²SCAN relaxed the cells to zero pressure, though a cube keeps a shear stress of about 1 GPa, and aged them: it put a vacancy (neutral, and +2) or a proton at each O, or a hydride beside each metal atom, relaxed, undid that and relaxed again, and kept any form that was over 0.04 eV lower with no O–O or metal–metal bond. A wider search can still find lower ones. A sputtered or ALD film isn't made so, and its structure may differ.", "known_errors": "At 30 sites of ten such defects in three compositions, r²SCAN's search was repeated with up to twice the starts and other random shakes. Of their 55 forms, 51 kept their energy within 0.05 eV. The other four differed by 0.3 to 0.5 eV (20 to 35% of r²SCAN's mean gap), two each way, so a search can miss a lower form. In cells four times as large, relaxed again in r²SCAN at the lower cutoff and with no new search, 55 formation energies moved by 0.13 eV, and 39 levels by 0.12 (root mean squares; both about 9% of that gap). Those of charged added O, of two holes and of two trapped electrons moved by up to 0.5. One lone hole spread further there. At the same structures, 16 r²SCAN levels differed in VASP by 0.04 eV, and 47 formation energies by 0.08 (root mean squares; 3 and 6% of that gap). From each method's conduction edge, 27 two-electron levels of added O, and of N, F or Cl in an O's place, lay on average 0.60 eV higher in r²SCAN than in the RPA with G₀W₀'s edge, and 0.42 higher in HSE06 (20 and 14% of G₀W₀'s gap). DD-PBE0's and HISS's differed from the RPA's by 2 and 4% of it (root mean squares).", "lab_check": "No energy or level of this defect in an amorphous film was compared with a measurement, so those and their trends with composition are unchecked. We found no sound measured energy of a peroxide of In, Ga or Zn. In crystals, the enthalpies of making Li₂O₂, SrO₂ and BaO₂ from their metals' oxides and O₂ were compared with measured ones, at 298 K and with r²SCAN's harmonic modes. HSE06's were too high by 0.29 eV for each added O (a root mean square; 49% of their size), which misses our bar of 0.2 eV, DD-PBE0's by 49%, HISS's by 41% and r²SCAN's by 27%. HSE06's changes between metals were off by 17% of the measured changes, within our bar of 50%. In crystalline β-Ga₂O₃ a spin resonance is put down to a hole that traps itself on one O, though that is disputed. r²SCAN's search found none there, which is a miss. HSE06's direct relaxation was added after that, and so doesn't count, but traps one, with its level 0.14 eV (3% of the gap) over the valence edge. HSE06's gap of amorphous InGaZnO₄ is 21% under measured ones, and DD-PBE0's and HISS's are 8 to 9% over.", "cell": {"atoms": "Ga72 O108", "side_Å": 12.74, "film's_density_g/cm³": 5.26}, "site": "cell 3, site 156, an O that was chosen for having the largest share of its cell's highest filled level in r²SCAN", "that_O_in_the_perfect_film": {"its_metals_(and_how_many_O_each_has)": "Ga at 1.78 Å (4 O), Ga at 1.92 Å (5 O), Ga at 1.94 Å (6 O)", "Bader_charge_e": -1.31, "electron's_potential_energy_over_the_mean_at_O_eV": 0.44, "atoms_within_3.5_Å_of_it_xyz": "O 0.00 0.00 0.00; Ga 0.15 0.19 -1.76; Ga -1.06 0.84 1.36; Ga 1.49 -0.88 0.89; O 0.42 0.12 2.44; O 0.30 -2.41 0.94; O -0.41 2.49 0.71; O 2.30 -1.32 -0.82; O -1.49 0.85 -2.41; O -1.99 -0.82 2.10; O 1.71 1.06 -2.27; O 0.09 -1.39 -2.70; O -3.06 0.28 0.16; O -2.14 -2.46 -0.80; Ga -0.59 -2.10 2.58; Ga -2.94 -1.70 0.69"}, "cell's_gap_eV": {"r²SCAN": 2.41, "HSE06": 3.58, "DD-PBE0": 4.88, "HISS": 4.64, "HSE06, relaxed": 3.61}, "calculated_static_permittivity_in_the_correction": 11.1, "charges": [{"charge": "+2", "starting_structures": "49", "it_is": "a peroxide ion", "bonds": ["O–O at 1.492 Å"], "its_anions": [{"atom": "O", "its_metals_(and_how_many_O_each_has)": "Ga at 1.94 Å (4 O)", "Bader_charge_e": -0.68}, {"atom": "O", "its_metals_(and_how_many_O_each_has)": "Ga at 1.93 Å (4 O), Ga at 1.93 Å (4 O)", "Bader_charge_e": -0.74}], "from_the_chosen_site_Å": 8.23, "film's_change": {"furthest_move": "O by 1.02 Å", "move_over_0.5_Å": "5 O and 1 Ga", "bonds_broken": "3 Ga–O", "bonds_made": "1 Ga–O"}, "atoms_within_3.5_Å_xyz": "O 0.54 0.01 -0.52; O -0.54 -0.01 0.52; Ga -1.74 -0.69 -0.83; Ga -0.09 -1.04 2.09; Ga 1.77 1.49 -0.36; O -1.90 0.98 -1.68; O 1.71 -1.19 1.94; Ga -0.31 1.66 -2.31; O 0.52 2.74 -0.99; O -1.15 -2.07 -1.78; O 2.16 1.51 1.39; Ga 0.32 -1.73 -2.75; O 0.30 0.12 -3.27; O 2.76 0.90 -1.82; O -3.33 -0.93 -0.01; O -0.96 -2.68 1.99", "its_own_atoms'_wavenumbers_cm⁻¹": [872, 581, 475, 369, 280, 205], "formation_energy_eV": {"r²SCAN": 3.99, "HSE06": 4.47, "DD-PBE0": 5.57, "HISS": 5.41, "HSE06, relaxed": 4.51}, "of_which_the_images'_correction_in_r²SCAN_eV": 0.48}, {"charge": "+1", "starting_structures": "11, of which 1 trapped their charge on other atoms", "atoms_with_at_least_0.1_of_the_hole's_spin": [{"atom": "O", "its_metals_(and_how_many_O_each_has)": "Ga at 1.96 Å (6 O), Ga at 1.98 Å (6 O), Ga at 1.99 Å (5 O)", "Bader_charge_e": -1.06, "spin": 0.44}, {"atom": "O", "its_metals_(and_how_many_O_each_has)": "Ga at 1.83 Å (4 O), Ga at 1.99 Å (6 O), Ga at 2.01 Å (6 O)", "Bader_charge_e": -1.07, "spin": 0.38, "from_the_first_Å": 2.27}], "from_the_chosen_site_Å": 2.33, "film's_change": {"furthest_move": "O by 0.28 Å"}, "atoms_within_3.5_Å_xyz": "O 0.00 0.00 0.00; Ga -0.78 0.23 1.78; Ga 1.41 1.39 0.12; Ga -1.06 -1.50 -0.75; O -0.24 2.12 -0.78; O -2.13 -1.05 0.93; O 0.86 -2.53 0.20; O 2.39 0.30 1.31; O 2.08 0.87 -1.64; O 0.37 -1.01 2.58; O 0.16 2.27 1.65; O -2.38 -0.30 -1.61; Ga 1.91 -1.50 1.57; O -2.26 1.37 1.32; O -0.29 -1.59 -2.51; Ga 1.30 -0.40 -2.85; Ga -3.17 0.45 -0.10; Ga -1.38 3.01 0.59; Ga -0.09 2.35 -2.59", "formation_energy_eV": {"r²SCAN": 2.33, "HSE06": 2.89, "DD-PBE0": 3.53, "HISS": 3.64, "HSE06, relaxed": 2.89}, "of_which_the_images'_correction_in_r²SCAN_eV": 0.13, "the_hole_as_it_relaxed_in_HSE06_directly,_with_that_method's_lengths_and_spins": {"atoms_with_at_least_0.1_of_the_hole's_spin": [{"atom": "O", "its_metals_(and_how_many_O_each_has)": "Ga at 1.98 Å (6 O), Ga at 2.00 Å (6 O), Ga at 2.02 Å (5 O)", "spin": 0.55}, {"atom": "O", "its_metals_(and_how_many_O_each_has)": "Ga at 1.83 Å (4 O), Ga at 2.00 Å (6 O), Ga at 2.00 Å (6 O)", "spin": 0.35, "from_the_first_Å": 2.2}], "from_the_chosen_site_Å": 2.31, "from_the_other_charges'_forms_Å": {"+2": 7.7}, "film's_change": {"furthest_move": "O by 0.31 Å"}, "formation_energy_eV": {"HSE06, relaxed": 2.89}}}], "between_the_charges'_forms_in_r²SCAN_Å": {"+2 and +1": 7.7}, "levels_from_the_conduction_edge_eV": {"(+2/0)": {"r²SCAN": -2.0, "HSE06": -2.23, "DD-PBE0": -2.79, "HISS": -2.7, "HSE06, relaxed": -2.25}, "(+2/+1)": {"r²SCAN": -1.66, "HSE06": -1.58, "DD-PBE0": -2.04, "HISS": -1.77, "HSE06, relaxed": -1.62}, "(+1/0)": {"r²SCAN": -2.33, "HSE06": -2.89, "DD-PBE0": -3.53, "HISS": -3.64, "HSE06, relaxed": -2.89}}, "those_levels_over_the_valence_edge_eV": {"(+2/0)": {"r²SCAN": 0.41, "HSE06": 1.34, "DD-PBE0": 2.09, "HISS": 1.94, "HSE06, relaxed": 1.36}, "(+2/+1)": {"r²SCAN": 0.75, "HSE06": 2.0, "DD-PBE0": 2.84, "HISS": 2.88, "HSE06, relaxed": 2.0}, "(+1/0)": {"r²SCAN": 0.08, "HSE06": 0.69, "DD-PBE0": 1.35, "HISS": 1.01, "HSE06, relaxed": 0.72}}, "correlation_energy_U,_the_second_electron's_level_less_the_first's_eV": {"r²SCAN": -0.67, "HSE06": -1.31, "DD-PBE0": -1.49, "HISS": -1.87, "HSE06, relaxed": -1.28}, "notes": ["At charge +1, r²SCAN's search also reached a form that is 0.18 eV lower, but isn't counted, as it traps its charge on other atoms."], "note_on_the_runs": "A run of rough relaxations has up to four, with the time of all and the steps of the longest.", "run_times": ["rough r²SCAN relaxations of a search, in our DFT code, 32 runs (180 atoms): 64 to 3,421 s each on 4 vCPUs (AMD EPYC, Intel Xeon).", "relaxations with a learned potential, and not DFT (180 atoms): 7 s on one shared H100.", "r²SCAN relaxation and single point, in our DFT code, 3 runs (180 atoms): 209 to 384 s each on 8 vCPUs (AMD EPYC).", "single points in HSE06, DD-PBE0, HISS, with the search for lower states, in our DFT code, 2 runs (180 atoms): 53 to 128 s each on one H100.", "HSE06 relaxation and single point, in our DFT code, 3 runs (180 atoms): 27 to 74 s each on one H100.", "r²SCAN force constants by finite differences, in our DFT code, 2 runs (180 atoms): 391 to 442 s each on 8 vCPUs (AMD EPYC, Intel Xeon).", "rough r²SCAN relaxations of a search, in our DFT code (180 atoms): 42 s on 8 vCPUs (AMD EPYC).", "single points in HSE06, DD-PBE0, HISS, with the search for lower states, in our DFT code (180 atoms): 44 s on one H200.", "HSE06 relaxation and single point, in our DFT code (180 atoms): 22 s on one H200.", "single points in r²SCAN, HSE06, DD-PBE0, HISS, with the search for lower states, in our DFT code (180 atoms): 117 s on one H200.", "single points in HSE06, with the search for lower states, in our DFT code (180 atoms): 40 s on one H200."]}